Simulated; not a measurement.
{"formula": "LiSrBO3", "space_group": "P2_1/c", "property": "electronic permittivity and Born charges", "method": {"name": "HSE06 perturbation theory, with the ions held, on the structure from r²SCAN", "program": "dft", "known_error": "In our tests of HSE06 on 19 crystals without moments, the electronic permittivity was typically 2% from the measured one, and at worst 35% too low."}, "notes": ["The indices and the reflectance, at normal incidence, hold well below the gap and above the vibrations, and the polarisability is by Clausius and Mossotti's relation. A single permittivity is a mean over directions, and the single index and the reflectance follow from the mean electronic permittivity. The principal indices are listed lowest first, and the birefringence is their spread.", "Tensors have x along a and y in the plane of a and b, and a Born tensor is that of the atom at its site's listed position, with a row for each direction of the field. An element's sites are numbered in the structure's order.", "The structure's stability wasn't tested in HSE06.", "The remaining notes are on the crystal's structure and ground state.", "The gap in r²SCAN is typically 20 to 30% too narrow, by our tests."], "values": {"electronic_permittivity": 2.72, "refractive_index": 1.65, "principal_refractive_indices": [1.606, 1.656, 1.685], "birefringence": 0.079, "reflectance_below_the_gap": 0.06, "electronic_polarisability_Å3_per_formula_unit": 6.1, "electronic_permittivity_tensor": [[2.59, 0, 0.06], [0, 2.74, 0], [0.06, 0, 2.82]], "born_charges_e": [{"site": "Li", "mean": 0.99, "tensor": [[1.03, 0.09, 0.04], [0.1, 0.96, 0.15], [0.02, 0.15, 0.99]]}, {"site": "Sr", "mean": 2.49, "tensor": [[2.36, 0.11, 0.1], [0.05, 2.56, -0.02], [0.14, -0.06, 2.56]]}, {"site": "B", "mean": 1.91, "tensor": [[1.02, 0.86, 0.27], [0.93, 2.11, -0.12], [0.22, -0.11, 2.61]]}, {"site": "O1", "mean": -1.79, "tensor": [[-1.4, -0.05, -0.36], [-0.09, -1.43, -0.09], [-0.31, -0.1, -2.54]]}, {"site": "O2", "mean": -1.79, "tensor": [[-1.4, 0.29, 0.04], [0.33, -2.03, -0.4], [0.04, -0.41, -1.94]]}, {"site": "O3", "mean": -1.82, "tensor": [[-1.6, 0.44, -0.09], [0.44, -2.18, 0.22], [-0.11, 0.21, -1.69]]}]}, "structure": {"cell": {"a": 6.478, "b": 6.699, "c": 7.682, "beta": 122.64}, "sites": [["Li", "4e", 0.0915, 0.0918, 0.1937], ["Sr", "4e", 0.3347, 0.6238, 0.135], ["B", "4e", 0.2359, 0.135, 0.9256], ["O", "4e", 0.0582, 0.1123, 0.7168], ["O", "4e", 0.2574, 0.5098, 0.5621], ["O", "4e", 0.3851, 0.1997, 0.4924]], "relaxed_in": "r²SCAN", "starting_structure": "a measured one from the Crystallography Open Database"}, "ground_state": {"method": "r²SCAN", "program": "dft", "energy_above_hull_meV_per_atom": 0, "magnetic_order": "none"}, "run_times": {"this_property": ["HSE06 single point (24 atoms, 12 k-points): 13 s on 16 vCPUs (AMD EPYC).", "HSE06 DFPT permittivity and Born charges with their ground state (24 atoms, 12 k-points, further k-points of its own for the field's response): 67 s on 16 vCPUs (AMD EPYC).", "Together these used 21 vCPU-minutes."]}}